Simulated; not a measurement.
{"formula": "GeS", "space_group": "P4/nmm", "property": "orbital make-up of the electronic states", "method": {"name": "r²SCAN+rVV10, with Löwdin's projections of the states", "program": "our DFT code", "known_error": "In our tests on 61 crystals, our DFT code and VASP agreed within 0.05 eV on a centre and 1 point on a share nine times in ten, but another choice of orbitals often changes a share by 10 to 60% of itself, and typically moves a centre by 0.1 eV, or by 0.3 for an early metal's d and 0.7 for a metal's p."}, "notes": ["Our DFT code projects the states on free atoms' orbitals, made orthogonal by Löwdin's method, and our own script averages over energy, so counts and shares are approximate.", "A shell's centre is the mean energy of the middle 80% of its filled states, over all its element's atoms, and its marks are the means around their 10% and 90% points. Its count includes its share of the bonds, so a formally empty shell has one too.", "Energies are from the valence-band top, and states are counted down to −17 eV. A shell may have gaps between its marks, so its centre is a mean and needn't be a level. Weight in a distant band can pull a mark far out, and the centre too.", "The shares of the highest filled and the lowest empty state are means over any states that are degenerate with them. Those within 0.3 eV can differ, since a flatter band nearby can outweigh that state.", "The rest of the states lies in shells that aren't named, such as most elements' outer s, or in no orbital, as between the atoms."], "caution": "The crystal's structure or ground state is in some doubt; see the notes after the results.", "values": {"filled_shells": {"Ge 4s": {"electrons_per_atom": 1.9, "centre_eV": -7.02, "lower_mark_eV": -11.5, "upper_mark_eV": -1.3}, "Ge 4p": {"electrons_per_atom": 1.8, "centre_eV": null, "lower_mark_eV": null, "upper_mark_eV": -1.6}, "S 3p": {"electrons_per_atom": 4.5, "centre_eV": -3.85, "lower_mark_eV": -7.9, "upper_mark_eV": -1.3}}, "shares_within_0.3_eV_of_the_valence_band_top_percent": {"S 3p": 50, "Ge 4s": 27, "Ge 4p": 17, "the rest": 5}, "shares_within_0.3_eV_of_the_conduction_band_bottom_percent": {"Ge 4p": 77, "S 3p": 3, "Ge 4s": 2, "the rest": 17}, "shares_of_the_highest_filled_state_percent": {"S 3p": 47, "Ge 4s": 30, "Ge 4p": 20, "the rest": 3}, "shares_of_the_lowest_empty_state_percent": {"Ge 4p": 74, "S 3p": 1, "the rest": 24}}, "structure": {"origin_choice": 2, "cell": {"a": 3.836, "c": 5.617}, "sites": [["Ge", "2c", 0.25, 0.25, 0.2139], ["S", "2c", 0.25, 0.25, 0.7858]], "relaxed_in": "r²SCAN+rVV10", "starting_structure": "a guess, made by putting other elements into another crystal's structure, and relaxing or resizing it with learned potentials"}, "ground_state": {"method": "r²SCAN+rVV10", "program": "our DFT code", "energy_above_hull_meV_per_atom": 110, "magnetic_order": "none"}, "notes_on_the_results": {"notes": ["Part of Ge 4p lies far down, among the s bands, which pull its lower mark down to −14.0 eV, and can pull its centre too, which comes out at −5.17 eV, so neither is given as a value.", "The remaining notes are on the crystal's structure and ground state.", "Another structure of this formula, a measured one (COD 2107064) in space group Pnma, lies 90 meV per atom below the crystal.", "At its size, the gap in r²SCAN+rVV10 is typically 20 to 40% too narrow, by our tests, and can be under half the real one."]}, "run_times": {"this_property": ["Our DFT code, r²SCAN+rVV10 single point with density of states (4 atoms, 320 k-points, 2,250-point k-mesh for the density of states): 11 s on 4 vCPUs (AMD EPYC)."]}}